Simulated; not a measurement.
{"formula": "LaYMg2Ag4", "space_group": "R-3m", "property": "Bader charges", "method": {"name": "r²SCAN, with Bader's analysis of the density", "program": "our DFT code", "known_error": "In our tests on over 100 crystals, our DFT code's and VASP's mean charges of an element differed by 0.01 e in the median, and by about 0.3 e at most, in perchlorates, where our DFT code's match a calculation with all the electrons."}, "notes": ["A Bader charge is not an oxidation state: in a salt it's usually smaller, and in an alloy it also counts how the atoms share the space.", "Our own script averages the atoms' charges, and gives any maximum of the density on a bond between two like atoms of a non-metal or metalloid to those atoms.", "Electrons between the atoms, as in an electride, count as an atom's unless the density has a maximum there."], "values": {"mean_charges_e": {"La": 1.43, "Y": 1.63, "Mg": 1.4, "Ag": -1.47}, "mean_basin_volumes_Å3": {"La": 23.6, "Y": 16.3, "Mg": 8.3, "Ag": 31.0}}, "structure": {"cell": {"a": 4.859, "c": 26.501}, "sites": [["La", "3a", 0, 0, 0], ["Y", "3b", 0, 0, 0.5], ["Mg", "6c", 0, 0, 0.2443], ["Ag", "6c", 0, 0, 0.1199], ["Ag", "6c", 0, 0, 0.39]], "relaxed_in": "r²SCAN", "starting_structure": "a calculated one from the Alexandria database"}, "ground_state": {"method": "r²SCAN", "program": "our DFT code", "energy_above_hull_meV_per_atom": 16, "magnetic_order": "none"}, "run_times": {"this_property": ["Our DFT code, r²SCAN single point with Bader charges (8 atoms, 500 k-points): 16 s on 4 vCPUs (AMD EPYC)."]}}